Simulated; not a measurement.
{"formula": "TlLa2ScO6", "space_group": "P2_1/c", "property": "spin–orbit splittings at the band edges", "method": {"name": "r²SCAN with spin–orbit coupling", "program": "dft", "known_error": "In our tests on 11 semiconductors with no atom heavier than tellurium, r²SCAN's split-off energies were typically 5% under the measured ones (in Carrier and Wei, arXiv:cond-mat/0403409), while its gaps are usually too narrow, and its spin splittings have had only one test against measurement (Sakano et al., arXiv:1205.3005)."}, "notes": ["The bands, and so the gap, were made self-consistent with spin–orbit coupling, with no atom moved.", "The crystal has an inversion, which with time reversal keeps every level twofold, so no band's spins are split.", "Coordinates of k are in the reciprocal axes of the conventional cell.", "The remaining notes are on the crystal's structure and ground state.", "The gap in r²SCAN is typically 20 to 30% too narrow, by our tests."], "values": {"r²SCAN_gap_without_the_coupling_eV": 3.2, "r²SCAN_gap_with_the_coupling_eV": 3.2, "valence_top_at": "zone-boundary point k = (0.5, 0, 0)", "conduction_bottom_at": "Γ", "valence_spin_splitting_meV": 0, "valence_spin_splitting_coefficient_α_eV_Å": 0, "conduction_spin_splitting_meV": 0, "conduction_spin_splitting_coefficient_α_eV_Å": 0}, "structure": {"cell": {"a": 5.742, "b": 5.98, "c": 10.079, "beta": 124.62}, "sites": [["Tl", "2a", 0, 0, 0], ["La", "4e", 0.2327, 0.0548, 0.7482], ["Sc", "2d", 0.5, 0, 0.5], ["O", "4e", 0.1467, 0.1876, 0.4423], ["O", "4e", 0.2483, 0.7077, 0.4342], ["O", "4e", 0.3783, 0.0493, 0.261]], "relaxed_in": "r²SCAN", "starting_structure": "a calculated one from the Alexandria database"}, "ground_state": {"method": "r²SCAN", "program": "dft", "energy_above_hull_meV_per_atom": 26, "magnetic_order": "none"}, "notes_on_the_results": {"notes": ["Without the coupling, neither edge is a threefold level that lies clear of the other bands, so no split-off energy is given."]}, "run_times": {"this_property": ["r²SCAN+SOC single point with band energies (20 atoms, 36 k-points, with a search for the band edges over many further k-points): 29 s on 16 vCPUs (Intel Xeon)."]}}